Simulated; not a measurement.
{"formula": "Cd2TeSe", "space_group": "P-4m2", "property": "point defect", "of": {"defect": "interstitial H"}, "method": {"name": "DD-RSH-CAM supercell at one k-point, with the atoms held where r²SCAN+rVV10 left them after a search in PBEsol, and corrected for its size", "program": "VASP 6.6.1, with our DFT code for the band gap and the permittivities, and pydefect 0.10.1 for the correction", "known_error": "Hydrogen's levels were 0.13 eV from measured ones on average in eight semiconductors."}, "notes": ["Charges from +1 to −1 were calculated, in a supercell of 48 atoms whose images lie 11.8 Å apart. There, at one mean-value k-point, away from Γ, VASP relaxed eleven defect structures with PBEsol, and then, with r²SCAN+rVV10, the best at each charge that the defect held. A relaxation stops, often at its first step in the second functional, once it is predicted to gain under 4 meV more in the first or 8 meV in the second, and that gain is counted. One that runs out of steps may have up to 50 meV left. The size correction (after Kumagai and Oba) uses a static permittivity of 10.3 to 10.4 by axis.", "Only its likeliest places were calculated, so a lower one may have been missed. Only the nearest neighbours are listed, so longer bonds may be left out.", "The remaining notes are on the crystal's structure and ground state.", "Without spin–orbit coupling, a narrow gap in r²SCAN+rVV10 of a compound of Sb, Te, Hg or Tl can be too wide as well as too narrow.", "With spin–orbit coupling a gap in r²SCAN+rVV10 is usually too narrow, so it needn't be nearer the real one than the gap without."], "structure": {"cell": {"a": 4.47, "c": 6.284}, "sites": [["Cd", "2g", 0, 0.5, 0.2679], ["Te", "1a", 0, 0, 0], ["Se", "1c", 0.5, 0.5, 0.5]], "relaxed_in": "r²SCAN+rVV10", "starting_structure": "a calculated one from the Materials Project"}, "values": {"host_band_gap_eV": 1.76, "stable_charges": [1, -1], "transition_levels": [{"charges": "+1/-1", "above_valence_band_eV": 1.61, "below_conduction_band_eV": 0.15}]}, "ground_state": {"method": "r²SCAN+rVV10", "program": "our DFT code", "energy_above_hull_meV_per_atom": 15, "magnetic_order": "none"}, "notes_on_the_results": {"notes": ["VASP then ran DD-RSH-CAM on three of the defect's structures and on the perfect cell, with the atoms held. Those are the states that were stable in r²SCAN or might become so, and the hybrid hasn't tested any other charge. The valence-band top is the perfect cell's highest level, moved by r²SCAN's step from its k-point to the true top, and the gap of 1.8 eV is DD-RSH-CAM's by our DFT code. These values leave out spin–orbit coupling, which narrows the ground state's gap by 0.22 eV. DD-RSH-CAM's share of exact exchange falls from 100% at short range to 14% at long range, which is the inverse of the crystal's electronic permittivity, and is half way between at 0.4 Å.", "As the Fermi level rises through the gap, the defect's charge goes from +1 to −1. (+1/−1) lies 1.61 eV above the valence-band top and 0.15 eV below the conduction-band bottom. It takes more than one electron at once (negative U), and there the charge 0 lies 0.13 eV higher by a hydrogen-like estimate.", "Counting from the valence-band top, the study from r²SCAN+rVV10's energies, in HSE06's gap of 1.4 eV, has (+1/−1) at 1.21 eV. That puts (+1/−1) 0.15 eV below HSE06's conduction-band bottom.", "At a charge of +1, it has 1 Se at 1.49 Å, and one Cd atom has moved 0.9 Å away from it. At a charge of −1, it has 2 Cd at 1.99 to 2.06 Å."]}, "run_times": {"this_property": ["Our DFT code, r²SCAN DFPT permittivity and Born charges with their ground state (4 atoms, 245 k-points, 1,296-point k-mesh for the density and further k-points of its own for the field's response): 49 s on 4 vCPUs (Intel Xeon 6975P-C).", "Our DFT code, RPA@r²SCAN dielectric matrix at one q-point with its ground state (4 atoms, 4 k-points, 1,127 empty bands, 150 eV screening cutoff): 8 s on 16 vCPUs (AMD EPYC).", "Our DFT code, DD-RSH-CAM single point (4 atoms, 108 k-points): 25 s on 16 vCPUs (AMD EPYC).", "Our DFT code, r²SCAN single point, 2 runs (4 atoms): 7 s (72 k-points) and 9 s (294 k-points) on 4 vCPUs (AMD EPYC).", "Our DFT code, r²SCAN single point with band energies, 3 runs (4 atoms, 245 k-points): from 7 s (bands at 3 k-points) to 16 s (bands at 100 k-points) on 4 vCPUs (AMD EPYC), summing to 33 s.", "Our DFT code, HSE06 single point (4 atoms, 108 k-points): 19 s on 16 vCPUs (AMD EPYC).", "Our DFT code, r²SCAN DFPT Γ-point phonons, permittivity and Born charges with their ground state (4 atoms, 245 k-points, 1,296-point k-mesh for the density and further k-points of its own for the field's response): 25 s on 16 vCPUs (AMD EPYC).", "pydefect, finite-size charge corrections, 16 runs: 2 to 3 s each on 4 vCPUs (AMD EPYC), summing to 33 s.", "Its runs, timed or not, include those on the perfect crystal, and the semilocal search for the defect's structures."]}}